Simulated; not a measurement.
{"formula": "CuMg2InS4", "space_group": "I-42m", "property": "point defect", "of": {"defect": "Zn on Cu's site"}, "method": {"name": "r²SCAN supercell at one k-point, searched from several starting structures in PBEsol, corrected for its size, and set against HSE06's band edges", "program": "VASP 6.6.1, with our DFT code for the band edges and the permittivity, and pydefect 0.10.1 for the correction"}, "notes": ["Charges from +1 to −1 were calculated, in a supercell of 48 atoms whose images lie 10.5 Å apart. There, at one mean-value k-point, away from Γ, VASP relaxed ten defect structures with PBEsol, and then, with r²SCAN, the best at each charge that the defect held. A relaxation stops, often at its first step in the second functional, once it is predicted to gain under 4 meV more in the first or 8 meV in the second, and that gain is counted. One that runs out of steps may have up to 50 meV left. The size correction (after Kumagai and Oba) uses a static permittivity of 7.9 to 8.0 by axis.", "The remaining notes are on the crystal's structure and ground state.", "r²SCAN puts Cu's and Ag's filled d levels too high, so such a compound's gap is typically 0.6 to 1.1 eV too narrow, and can close."], "caution": "Some of these results are doubtful; see the notes after them.", "values": {"host_band_gap_eV": 2.4, "stable_charges": [1, 0], "further_charges_may_be_stable": true, "transition_levels": [{"charges": "+1/0", "above_valence_band_eV": null, "below_conduction_band_eV": null}], "formation_energy_with_fermi_level_at_valence_band_top_eV": {"+1": -1.21, "0": null, "-1": 4.11}, "formation_energy_with_fermi_level_in_mid_gap_eV": -0.01, "growth_for_these_energies": {"favours_the_defect": "most", "chemical_potentials_from_elements_at_0_K_eV": {"Zn": -0.81, "Cu": 0.0}, "in_equilibrium_with": ["the phases into which the crystal would decompose, in its place", "elemental Cu", "solid MgS from the Materials Project", "solid CuInS₂ from the Materials Project", "solid ZnS from the Materials Project", "solid MgIn₂S₄ from the Materials Project"]}, "unpaired_electrons": {"+1": 0, "0": 1}}, "structure": {"cell": {"a": 5.609, "c": 11.159}, "sites": [["Cu", "2a", 0, 0, 0], ["Mg", "4d", 0, 0.5, 0.25], ["In", "2b", 0, 0, 0.5], ["S", "8i", 0.2385, 0.2385, 0.1223]], "relaxed_in": "r²SCAN", "starting_structure": "a calculated one, made by putting other elements into a structure from the Materials Project or the Crystallography Open Database and relaxing it with the learned potential PET-OMat"}, "ground_state": {"method": "r²SCAN", "program": "our DFT code", "energy_above_hull_meV_per_atom": 28, "magnetic_order": "none"}, "notes_on_the_results": {"notes": ["Aligned by the mean electrostatic potential, HSE06's valence-band top lies 0.77 eV below r²SCAN's, and its conduction-band bottom 0.09 eV above r²SCAN's, whose gap is 1.54 eV with the supercell's settings. Unless it is said below, a deep level stays put while those edges move, so its depth changes by that edge's shift.", "It isn't known whether the defect can turn negative.", "At a charge of +1, it has 4 S at 2.37 Å, where Cu had 4 S at 2.33 Å. At a charge of 0 the defect has the localised electron. 37% of its orbital is on one In, with 45% in all on four S nearby. The In's 4 bonds to S, of 2.47 to 2.53 Å, lengthen by between 0.16 and 0.20 Å.", "At a charge of −1 it or the atoms near it can rearrange, but the best such structure that was found misses being stable by 0.65 eV where it comes nearest: it has 4 S at 2.23 to 2.37 Å, where Cu had 4 S at 2.33 Å, and one In atom has moved 0.7 Å off its site.", "These energies put the crystal 28 meV per atom above its competing phases of other formulas, which is within the functional's error, so it is taken as level with them, which narrows the chemical potentials' range or fixes them.", "At a charge of −1 the extra electrons spread widely from each of the search's usual starting structures that settled in PBEsol, whose conduction band lies too low. So three distorted starting structures were relaxed again at a k-point where that band lies 0.39 eV higher. The lowest structure that kept those electrons localised was relaxed in r²SCAN at the usual k-point, and kept them there too.", "These further numbers aren't settled. The distortion that traps the electron costs 0.60 eV, so that its light would peak at 1.66 eV.", "At a charge of 0 the electron is loosely trapped. In our tests such ones came out up to 1.1 eV deeper than in HSE06, so that charge's energy and levels aren't settled.", "These numbers aren't settled, and are only for information. With the Fermi level at the valence-band top, the formation energy came out at 1.06 eV at a charge of 0. A localised carrier's energy is from an orbital of the distorted cell without it, and moves with its band edge from r²SCAN to HSE06. Counted from the valence-band top, the runs put the level (+1/0) at 2.27 eV.", "With the Fermi level less than 1.21 eV above the valence-band top its energy is below zero, so it would form until it had pushed the Fermi level back.", "Only the nearest neighbours are listed, so longer bonds may be left out. HSE06 often makes so wide a gap too narrow, by a few tenths of an eV or, in the widest, by over 2 eV, so levels may lie further from one edge or both than is given, and one just inside the true gap may be missed. The edges' error also passes into the formation energies of charged states, and of those with a shallow or localised carrier."], "on_the_method": {"known_error": "Twenty donors' levels were 0.15 eV from measured ones on average, but the seven deeper than 0.1 eV were 0.4 off and the worst 1.4; formation energies were 0.5 eV off for Schottky and Frenkel pairs, nearly all in halides, and a like calculation of neutral oxygen vacancies was 0.8 eV off."}}, "run_times": {"this_property": ["Our DFT code, r²SCAN single point (8 atoms, 75 k-points): 8 s on 4 vCPUs (AMD EPYC).", "Our DFT code, HSE06 single point (8 atoms, 75 k-points): 22 s on 16 vCPUs (AMD EPYC).", "Our DFT code, r²SCAN single point with band energies (8 atoms, 5×5×5 k-mesh, bands at 4 k-points): 8 s on 4 vCPUs (AMD EPYC).", "Our DFT code, r²SCAN DFPT Γ-point phonons, permittivity and Born charges with their ground state (8 atoms, 5×5×5 k-mesh, further k-points of its own for the field's response): 29 s on 16 vCPUs (AMD EPYC).", "pydefect, finite-size charge corrections, 13 runs: 2 to 3 s each on 4 vCPUs (Intel Xeon), summing to 33 s.", "Its runs, timed or not, include those on the perfect crystal, and any on an element, but not those behind its hull of competing phases."]}}